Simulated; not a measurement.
{"step": "the O vacancy + H₂ → 2 H on its cations", "site": "a vacancy of O", "place": "2.4 Å into the amorphous InGaZnO₄ from interface 1, amorphous InGaZnO₄ under amorphous Al₂O₃", "stack": "amorphous Al₂O₃ on amorphous InGaZnO₄", "series": ["the reactions of one O vacancy (at O74, a vacancy of O) in a stack of amorphous Al₂O₃ on amorphous InGaZnO₄, by the reagent", "the step the O vacancy + H₂ → 2 H on its cations, at the O vacancy of amorphous InGaZnO₄ in a stack of amorphous Al₂O₃ on amorphous InGaZnO₄, by its depth at interface 1, amorphous InGaZnO₄ under amorphous Al₂O₃", "the O vacancy + H₂ → 2 H on its cations, at the vacancy that O74 leaves in a stack of amorphous Al₂O₃ on amorphous InGa₃Zn₂O₈, and in stacks made from the same glass, by the channel's share of In among In and Ga"], "model": "The clean cell has 270 atoms and is 11.0 × 11.0 Å in the plane. It repeats 14 Å of amorphous InGaZnO₄ and 11 Å of amorphous Al₂O₃, with no vacuum. The periodic stack has 14 Å of amorphous InGaZnO₄ and 11 Å of amorphous Al₂O₃, with two abrupt interfaces and no hydrogen. Both glasses were melted and quenched together, with walls to keep their cations from mixing, on the learned potential NEP89, and then annealed on the learned potential PET-MAD, while a restraint kept the layers from polarising along the normal. This one was chosen from 8 that r²SCAN relaxed, by their energies, gaps, built-in fields and odd coordinations. r²SCAN aged it by keeping whichever of 630 local disturbances lowered it, and relaxed its atoms and its period at a fixed area. The disorder of so small a cell leaves a built-in field of about 0.4 V/nm in the amorphous InGaZnO₄, in r²SCAN. It is one model of many possible local structures.", "method": "Plane-wave PAW DFT in our DFT code, with waves that fade out about a cutoff of 510 eV and end at 561, the one k-point (¼, ¼, ¼) and 0.01 eV of Gaussian smearing. A model of springs sketched routes for this step, with its possible partners and the sides from which they meet. A learned potential followed those, and proposed 3 routes. The meta-GGA r²SCAN took a single point at each one's top, and relaxed the ends of the lowest 2, with all atoms free in a fixed lattice. It ran a climbing-image nudged elastic band of five inner images on 1 of them. That path dipped under an end, so it was run again from the dip. The screened hybrid HSE06 then relaxed that route's ends and band again. The values in the double range-separated hybrid HISS are single points on HSE06's structures. The values in r²SCAN+rVV10 and the GGA RPBE are single points on r²SCAN's structures. The periodic images of each stage's fitted dipole are removed by this study's own model of layered dielectrics. Every functional's start, top and end were solved with a search for lower electronic states. This is one step at one site of one model, and another mechanism can be lower. The energies have no vibrations, tunnelling or temperature.", "known_errors": "Against 10 measured activation energies of H₂'s reaction with dangling bonds and of the H's loss, with zero-point terms, HSE06 was 0.35 eV off on average (16% of their size). That missed our marks, but beat predicting no change between like cases. The others' mean misses were: HISS 0.36 eV (17%), r²SCAN 0.39 eV (18%). At the Si and Ge of a channel, its barriers counted from H₂ in the gas were on average 0.33 eV too low (21%), and its energies to free an H atom 0.48 eV too high (18%). Some of the measured barriers count from H₂ dissolved in the oxide, which could move that first error by 0.1 eV (6%) either way. Those are all in Si, SiGe, SiC or SiO₂, and no other material's, passivant's or step's energy was checked. In 162 cases drawn at random, a wider search from another seed found a top over 0.1 eV lower in r²SCAN for 11, by up to 1.05 eV (65% of its barrier). In 124 cases, VASP's r²SCAN barrier on the same structures differed by 0.01 eV on average (0.9%). A site alone was relaxed once from the clean stack's structure, with no search for lower forms. ", "notes": ["In r²SCAN the start's H₂ is stretched, so it is bound to the site and not free.", "In r²SCAN an atom over 5 Å away moves by over 0.4 Å between the ends, so the energies may include a change in the stack itself.", "In r²SCAN the start lies under 0.03 eV below the top, and so is hardly a minimum.", "In r²SCAN another route's start, with the reactants placed otherwise, lies 0.35 eV under this one's, so the barrier from there is that much higher.", "The two paths differ in whether Al150–O236 changes, so some of the functionals' spread may come from that."], "conventions": "The reaction energy is the end's less the start's. Each is this route's own local minimum, with the reactants or the products side by side, and their lowest form can lie well under it. Atoms keep their numbers in the clean stack, but for added ones and the site's own H, which follow those, and z runs across the layers. Each near atom is given in one periodic image, so a bond may cross the cell's edge. An IAO charge is an atom's charge in our DFT code's intrinsic atomic orbitals.", "bonds_in_HSE06": {"broken": ["Ga12–Zn44", "Ga12–O259", "Al147–O233", "Al168–O250", "H271–H272"], "formed": ["Ga12–H272", "Zn44–H271", "Al146–O213", "Al147–O259"]}, "barrier_eV": {"HSE06": 0.04, "HISS": 0.08, "r²SCAN": 0.0, "r²SCAN+rVV10": 0.01, "RPBE": 0.01}, "reverse_barrier_eV": {"HSE06": 1.5, "HISS": 1.7, "r²SCAN": 1.51, "r²SCAN+rVV10": 1.51, "RPBE": 1.39}, "reaction_energy_eV": {"HSE06": -1.46, "HISS": -1.62, "r²SCAN": -1.5, "r²SCAN+rVV10": -1.51, "RPBE": -1.38}, "eV over the neutral site alone and H₂ in the gas": {"start": {"HSE06": 1.11, "HISS": 1.04, "r²SCAN": 1.04, "r²SCAN+rVV10": 0.93, "RPBE": 1.57}, "top": {"HSE06": 1.15, "HISS": 1.12, "r²SCAN": 1.04, "r²SCAN+rVV10": 0.94, "RPBE": 1.58}, "end": {"HSE06": -0.35, "HISS": -0.58, "r²SCAN": -0.47, "r²SCAN+rVV10": -0.58, "RPBE": 0.19}}, "agreement_of_the_functionals": {"spread_of_the_barrier": "0.08 eV, where HSE06's barrier is 0.04 eV", "all_give_the_reaction_energy_one_sign": true}, "paths": {"HSE06": {"distance_along_it_angstrom": [0.0, 0.56, 1.61, 2.45, 3.47, 4.45, 5.37], "uncorrected_energy_eV": [0.0, 0.04, -1.17, -1.29, -1.25, -1.27, -1.46], "lengths_angstrom": {"Ga3–H272": [3.35, 3.14, 2.88, 2.73, 2.86, 3.0, 3.16], "Ga12–Zn44": [2.51, 2.56, 2.92, 3.21, 3.43, 3.53, 3.56], "Ga12–O259": [1.98, 1.98, 1.94, 1.95, 2.09, 2.99, 3.03], "Ga12–H271": [3.29, 3.12, 3.31, 3.38, 3.16, 3.04, 2.93], "Ga12–H272": [2.65, 2.31, 1.61, 1.56, 1.57, 1.53, 1.53], "Zn44–H271": [2.32, 2.28, 2.09, 1.82, 1.77, 1.77, 1.75], "Al146–O213": [2.68, 2.69, 2.68, 2.64, 2.47, 2.38, 2.24], "Al147–O233": [1.83, 1.82, 1.82, 1.82, 1.82, 2.05, 2.72], "Al147–O259": [2.87, 2.88, 2.91, 2.96, 2.99, 2.13, 1.79], "Al168–O250": [2.2, 2.17, 2.13, 2.14, 2.25, 2.36, 2.63], "H271–H272": [0.77, 0.83, 1.71, 1.88, 2.13, 2.21, 2.27]}}, "r²SCAN": {"distance_along_it_angstrom": [0.0, 0.24, 1.39, 2.28, 3.28, 4.41, 5.49], "uncorrected_energy_eV": [0.0, 0.0, -1.05, -1.2, -1.22, -1.32, -1.51], "lengths_angstrom": {"Ga3–H272": [3.31, 3.23, 2.91, 2.74, 2.86, 3.03, 3.15], "Ga12–Zn44": [2.49, 2.51, 2.87, 3.23, 3.42, 3.52, 3.55], "Ga12–O259": [1.99, 1.99, 1.95, 1.96, 2.09, 3.08, 3.02], "Ga12–H271": [3.24, 3.17, 3.27, 3.34, 3.11, 2.96, 2.88], "Ga12–H272": [2.56, 2.41, 1.62, 1.55, 1.56, 1.52, 1.52], "Zn44–H271": [2.32, 2.3, 2.1, 1.79, 1.74, 1.75, 1.73], "Al146–O213": [2.68, 2.69, 2.67, 2.64, 2.49, 2.39, 2.27], "Al147–O233": [1.83, 1.83, 1.82, 1.82, 1.82, 2.17, 2.87], "Al147–O259": [2.89, 2.89, 2.93, 2.97, 3.01, 2.0, 1.77], "Al150–O236": [2.07, 2.07, 2.06, 2.06, 2.06, 2.1, 2.61], "Al168–O250": [2.22, 2.21, 2.16, 2.16, 2.29, 2.44, 2.72], "H271–H272": [0.78, 0.81, 1.66, 1.86, 2.12, 2.22, 2.28]}}}, "hydrogen's_vibrations_in_r²SCAN": {"moving_atoms_with_all_others_held": ["H271", "H272"], "harmonic_modes_per_cm": {"start": [383, 592, 653, 844, 1058, 3676], "top": [242, 623, 660, 940, 1201, 3242], "end": [566, 632, 763, 1141, 1397, 2110], "H₂ in the gas": [4437]}, "note": "The top's unstable mode needs atoms that are held here, so it isn't among these, and the top's zero-point term keeps a mode too many.", "zero_point_energy_to_add_eV": {"barrier": {"H": -0.018, "D": -0.013}, "top_over_H₂_in_the_gas": {"H": 0.15, "D": 0.11}, "reverse_barrier": {"H": 0.019, "D": 0.013}, "reaction_energy": {"H": -0.037, "D": -0.026}}}, "rates": {"about": "Estimates as (kT/h) exp(−barrier/kT), with any zero-point term above, and with no entropy or tunnelling. They are for atoms that already lie as at that end, so the supply of a reactant isn't in them. A barrier under 0.15 eV has none, nor has a path with no top between its ends, or an end that is held or that lies over a dip. The isotope ratio is from the harmonic partition functions of the modes above. An error of 0.1 eV is a factor of 18 at 125 °C, and of 6 at 400 °C.", "reverse at 125 °C": {"log10_per_second": {"HSE06": -6.3, "HISS": -8.8, "r²SCAN": -6.4, "r²SCAN+rVV10": -6.4, "RPBE": -4.9}, "spread_in_decades": 3.9, "rate_over_that_with_D_for_every_moving_H": 0.7}, "reverse at 400 °C": {"log10_per_second": {"HSE06": 1.8, "HISS": 0.3, "r²SCAN": 1.7, "r²SCAN+rVV10": 1.7, "RPBE": 2.6}, "spread_in_decades": 2.3, "rate_over_that_with_D_for_every_moving_H": 0.8}}, "electrons_in_HSE06": {"gap of amorphous InGaZnO₄, eV": 2.62, "start": {"iao_charges": {"H271": 0.02, "H272": 0.03, "Ga12": 0.42, "Zn44": 1.37, "Ga3": 0.96}, "localised orbitals over the valence edge of amorphous InGaZnO₄": [{"eV": 1.8, "spin": "both", "filling": 1.0, "largest_shares": {"Ga12": 0.25, "Zn44": 0.17, "O268": 0.11, "H272": 0.09}}]}, "top": {"iao_charges": {"H271": -0.1, "H272": 0.04, "Ga12": 0.49, "Zn44": 1.42, "Ga3": 0.98}, "localised orbitals over the valence edge of amorphous InGaZnO₄": [{"eV": 1.84, "spin": "both", "filling": 1.0, "largest_shares": {"Ga12": 0.21, "Zn44": 0.13, "H272": 0.12, "O268": 0.1}}]}, "end": {"iao_charges": {"H271": -0.34, "H272": -0.16, "Ga12": 0.87, "Zn44": 1.5, "Ga3": 1.02}, "localised orbitals over the valence edge of amorphous InGaZnO₄": [{"eV": -0.09, "spin": "both", "filling": 1.0, "largest_shares": {"H271": 0.22, "O104": 0.06, "Zn44": 0.06, "O193": 0.06}}]}}, "ends_in_HSE06": {"start": [{"atom": "H271", "bonds_angstrom": {"H272": 0.771, "Ga10": 1.94}, "bond_angles_degrees": [91.9]}, {"atom": "H272", "bonds_angstrom": {"H271": 0.771}}, {"atom": "Ga12", "bonds_angstrom": {"O83": 1.944, "O259": 1.982, "O119": 2.073, "O268": 2.102, "Zn44": 2.507}}, {"atom": "Zn44", "bonds_angstrom": {"O193": 1.972, "O264": 2.056, "O138": 2.227, "Ga12": 2.507}, "bond_angles_degrees": [80.9, 90.0, 99.2, 119.7, 122.9, 133.3]}, {"atom": "Ga3", "bonds_angstrom": {"O268": 1.778, "O138": 1.865, "O266": 1.878, "O103": 1.892}, "bond_angles_degrees": [88.9, 93.0, 105.2, 116.7, 117.1, 131.2]}], "end": [{"atom": "H271", "bonds_angstrom": {"Ga10": 1.739, "Zn44": 1.747}, "bond_angles_degrees": [125.3]}, {"atom": "H272", "bonds_angstrom": {"Ga12": 1.528}}, {"atom": "Ga12", "bonds_angstrom": {"H272": 1.528, "O119": 1.85, "O83": 1.857, "O268": 1.915}, "bond_angles_degrees": [98.2, 103.6, 108.3, 112.7, 115.6, 117.4]}, {"atom": "Zn44", "bonds_angstrom": {"H271": 1.747, "O193": 1.9, "O138": 1.974, "O264": 2.156}, "bond_angles_degrees": [82.2, 90.3, 95.3, 98.0, 152.7, 165.4]}, {"atom": "Ga3", "bonds_angstrom": {"O268": 1.823, "O266": 1.855, "O138": 1.858, "O103": 1.863}, "bond_angles_degrees": [89.8, 93.0, 102.3, 109.3, 129.1, 136.4]}]}, "near_atoms_in_HSE06_angstrom": {"start": {"H272": [0.1, 0.19, -0.29], "H271": [0.34, 0.86, -0.59], "Zn44": [1.27, 0.13, 1.4], "Ga12": [-0.97, -0.88, 1.88], "Ga10": [0.5, 0.09, -2.36], "O81": [-1.43, -0.38, -2.09], "O253": [-1.29, 2.28, 0.23], "Zn53": [-1.78, 1.42, -1.4], "O193": [1.86, 1.93, 0.84], "O138": [2.3, -1.67, 0.58], "O104": [2.37, 0.17, -1.79], "O132": [0.76, -1.81, -2.44], "Ga3": [0.91, -2.91, 0.68], "O129": [-0.1, 2.02, -2.43], "O83": [-1.97, 0.64, 2.58], "Zn41": [-1.13, -2.59, -1.88], "Zn43": [2.75, 1.92, -0.85], "O268": [-0.15, -2.8, 2.1], "O103": [-0.14, -3.72, -0.66], "O259": [-0.36, -0.95, 3.77], "O119": [-2.81, -1.82, 1.96], "O264": [2.85, 0.02, 2.72], "Ga14": [3.26, -1.71, 2.33], "O90": [-2.91, -3.23, -1.07], "Al168": [-1.52, 0.27, 4.28], "Al180": [0.21, -2.66, 3.92], "O266": [2.08, -4.38, 0.6], "Ga6": [1.3, -4.92, -1.1], "Zn47": [0.91, -5.43, 2.08], "O250": [-0.71, 0.0, 6.3], "Al147": [0.76, -0.86, 6.41], "Al146": [-4.59, -1.2, 4.57], "O233": [1.15, -0.82, 8.2], "O213": [-4.21, -1.07, 7.23]}, "top, those over 0.1 Å from the start": {"H272": [0.0, 0.0, 0.0], "H271": [0.29, 0.5, -0.6]}, "end, those over 0.1 Å from the start": {"H272": [-1.57, -1.03, -0.09], "H271": [0.37, 0.11, -0.35], "Zn44": [1.65, 0.21, 0.83], "Ga12": [-1.6, -1.13, 1.43], "Ga10": [0.6, 0.08, -2.08], "O81": [-1.4, -0.38, -2.2], "Zn53": [-1.69, 1.33, -1.35], "O193": [1.92, 2.09, 0.77], "O104": [2.58, 0.15, -1.7], "O132": [0.84, -1.83, -2.34], "O129": [-0.02, 2.05, -2.3], "O83": [-1.76, 0.47, 2.35], "Zn43": [2.82, 2.05, -0.9], "O268": [-0.19, -2.32, 1.97], "O259": [-0.16, -0.86, 4.09], "O119": [-3.13, -1.96, 2.06], "O264": [2.86, 0.08, 2.61], "Ga14": [3.16, -1.7, 2.37], "Al168": [-1.51, 0.27, 4.08], "Al180": [0.19, -2.64, 3.8], "Ga6": [1.23, -4.88, -1.25], "Zn47": [0.97, -5.5, 1.95], "O250": [-0.62, 0.04, 6.55], "Al147": [0.56, -0.82, 5.72], "Al146": [-4.58, -1.19, 4.79], "O233": [1.2, -0.82, 8.37], "O213": [-4.25, -1.05, 7.01]}}, "run_times": ["r²SCAN relaxation in our DFT code (270 atoms): 71 s on 16 vCPUs (AMD EPYC).", "r²SCAN single point with a search for lower states in our DFT code, 5 runs (269 to 271 atoms): 135 to 225 s each on 16 vCPUs (AMD EPYC).", "sketches of the reaction's routes from a model of springs: 5 s on 2 vCPUs (AMD EPYC).", "searches for saddles and their ends with a learned potential, and not DFT (271 atoms): 15 s on one shared H100.", "r²SCAN single point in our DFT code, 3 runs (271 atoms): 58 to 98 s each on 16 vCPUs (AMD EPYC, Intel Xeon).", "r²SCAN relaxation of a reaction's end in our DFT code, 7 runs (269 to 271 atoms): 86 to 218 s each on 16 vCPUs (AMD EPYC).", "r²SCAN elastic band in our DFT code, 2 runs (271 atoms): 1,272 to 1,472 s each on 16 vCPUs (AMD EPYC, Intel Xeon).", "HSE06 relaxation in our DFT code (270 atoms): 19 s on one H200.", "HSE06 single point with a search for lower states in our DFT code, 5 runs (269 to 271 atoms): 35 to 40 s each on one H200.", "HSE06 relaxation of a reaction's end in our DFT code, 2 runs (269 to 271 atoms): 16 to 20 s each on one H100.", "HSE06 relaxation of a reaction's end in our DFT code (271 atoms): 27 s on one H200.", "HSE06 elastic band in our DFT code (271 atoms): 126 s on one H200.", "HISS single point with a search for lower states in our DFT code, 4 runs (269 to 271 atoms): 51 to 64 s each on one H200.", "HISS single point with a search for lower states in our DFT code (270 atoms): 63 s on one H100.", "RPBE single point with a search for lower states in our DFT code, 5 runs (269 to 271 atoms): 80 to 133 s each on 16 vCPUs (AMD EPYC, Intel Xeon).", "r²SCAN+rVV10 single point with a search for lower states in our DFT code, 5 runs (269 to 271 atoms): 106 to 372 s each on 16 vCPUs (AMD EPYC, Intel Xeon).", "r²SCAN displacements of hydrogen in our DFT code, 3 runs (271 atoms): 392 to 489 s each on 16 vCPUs (AMD EPYC)."]}